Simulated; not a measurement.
{"fragment": "F", "formula": "F", "covered_by": "Cl*, 3 in the cell, or 3.1 a nm²", "face": "CsCl-type RuSi(110)", "about": "Part of a network of reactions for the thermal atomic layer deposition of RuSi on itself. The slab was cut from the crystal at rev-vdW-DF2's lattice (a = 2.931 Å), and is 6.3 Å thick, with its lowest 50% of atoms held and Ru and Si outermost. In rev-vdW-DF2 it had the lowest surface energy of 8 endings of 5 low-index faces that aren't polar, each in its smallest cell, at chemical potentials midway between those of the film's equilibria with its two neighbouring solids. In rev-vdW-DF2's tests of this slab with Cl, CO and an adatom, a finer k-mesh than the energies' moved an energy of adsorption by up to 0.03 eV (1.5%), a wider cell (where the site was the same) by 0.02 eV (1.1%), and more held layers by 0.04 eV (2.2%), where the percentages are of those energies' mean size. The film is taken to be this form of the crystal, though it may grow in another, or be amorphous.", "method": "Plane-wave PAW DFT in our DFT code. rev-vdW-DF2 made the structures and vibrations, from starts that learned potentials proposed, and r²SCAN+rVV10, optB88-vdW and RPBE are single points on those structures. optB88-vdW is close kin to rev-vdW-DF2, so their agreement shows little. RPBE has no dispersion, so it binds large fragments too weakly, to the slab and to each other. A star marks what is adsorbed. Energies are electronic, with no zero-point energy unless they say so. PET-MAD ran with D3 dispersion. The slab is Ru32Si32, with its lowest 32 atoms held, in a cell of 0.97 nm² by 22.5 Å, with a dipole correction. Its k-mesh is 2×2 shifted for structures and 3×3 for energies, which are extrapolated from a Gaussian smearing of 0.2 eV. Each energy had a search for lower electronic states. rev-vdW-DF2's also tested for a magnet, and the other methods have spin only where it found one. In a bond or a structure the slab's atoms are marked (s) and the layer's (l), and z is from the slab's highest atom under the layer alone. Atoms count as bonded within 1.22 times the sum of their covalent radii plus 0.1 Å, and hollows of different stacking aren't told apart. Wavenumbers are with the slab held still, so by the reduced mass the stretch of a bond to one of its atoms is too low, by up to about half where that atom is much the lighter. The layer is held still too, so the stretch of a heavy atom's bond to one of its light atoms can be several times too low. The layer's copies are spectators, and whatever the equation names is added to them. Every structure has that same count, which stay whole on the slab but are arranged anew, and its energy is taken against the layer alone, as its own search arranged it, which needn't be the lowest way. What is added can squeeze the spectators into the rest of a small cell, which can cost more than on a wide face at this coverage. Only a metal atom that is added, bare or in a complex, may bond to spectators, and not if one of its ligands is their like. Any other bond to one counts as another species, and so as another step. Whether such a layer would form, or last at a process's temperature, isn't tested here.", "the_layer_alone_in_rev-vdW-DF2": {"copies_by_their_bonds": {"Cl to 2 Ru and 1 Si": 3}}, "known_errors": ["Against 9 binding energies of H, O and small molecules on Ru, Rh and Ir, derived from measurements, the mean absolute error was 0.33 eV (29% of the mean size) in rev-vdW-DF2, 0.49 (43%) in r²SCAN+rVV10, 0.33 (29%) in optB88-vdW and 0.29 (25%) in RPBE. In rev-vdW-DF2, all of them were too strong. RPBE's error is mostly that of NH₃ and two alkanes, which it binds too weakly or not at all. In rev-vdW-DF2, 7 differences between them of over 0.2 eV (0.61 on average) were 25% off, and 100% had the right sign. So rev-vdW-DF2 missed our pass mark (0.2 eV and 25%, with differences under 50% off and 85% right in sign). Trends between faces are barely tested. No measured case had a halogen, a precursor or a large ligand, or was on Mo or a compound.", "That check is of clean faces. Among spectators only two values were checked, water's binding among O on Ru and CO's barrier to burning among O on Rh (with 0.44 of a layer, against the measured 0.5), and the mean absolute error was 0.18 eV (20% of the mean size) in rev-vdW-DF2, 0.33 (37%) in r²SCAN+rVV10, 0.18 (21%) in optB88-vdW and 0.27 (30%) in RPBE. These are too few for a pass.", "A lower arrangement may exist. A fragment that is no step's reactant has seldom had such a start.", "Of 161 random states and tops on covered faces, a search twice as long from another seed found one lower by over 0.1 eV for 29 (18%), by 1.12 eV at most, and only a higher one for 25. It found one for 1 of the 2 that had none.", "In 14 random cases with no spin in the narrower cells, VASP's r²SCAN+rVV10 gave the saddles' heights over their two ends within 0.008 eV of this program's on average (1.0% of their mean size), and 0.04 eV at worst."], "search": "The learned potential PET-MAD relaxed 64 starts, and then 32 changes to the lowest. Another learned potential relaxed the lowest again. DFT relaxed 5 of the proposed structures.", "reaction": "F(g) → F*", "its_energy_eV": {"covered": {"rev-vdW-DF2": -4.78, "r²SCAN+rVV10": -4.61, "optB88-vdW": -4.88, "RPBE": -4.27, "range": "0.61 eV, 13% of their mean size (0.27 eV without RPBE)", "signs": "agree"}, "clean": {"rev-vdW-DF2": -4.7, "r²SCAN+rVV10": -4.51, "optB88-vdW": -4.8, "RPBE": -4.31}}, "rise_from_the_clean_face_eV": {"rev-vdW-DF2": -0.08, "r²SCAN+rVV10": -0.1, "optB88-vdW": -0.08, "RPBE": 0.04, "range": "0.14 eV, of values near zero (0.02 eV without RPBE)", "signs": "differ, but only by RPBE's"}, "in_rev-vdW-DF2": {"bonded": "F to 1 Si", "bonded_on_the_clean_face": "F to 1 Si", "bonds_to_the_slab_Å": {"F1–Si(s)": [1.63]}, "bader_charge_e": -0.86, "work_function_eV": {"the_layer_alone": 5.27, "with_it": 5.46}, "to_the_nearest_spectators_Å": ["F1–Cl(l) 3.15", "F1–Cl(l) 4.15", "F1–Cl(l) 6.03"], "structure_Å": "F1 0.00 0.00 2.17; Si(s) 0.02 -0.07 0.53; Cl(l) -2.59 1.76 1.79; Cl(l) 4.05 0.83 1.85; Cl(l) -4.56 -3.94 1.89"}, "run_times": ["a search for a fragment's layers with the learned potential PET-MAD (80 atoms): 1,948 s on 16 vCPUs (AMD EPYC).", "anneals by molecular dynamics, and relaxations with a learned potential, and not DFT (67 atoms): 134 s on one shared H100.", "relaxations with a learned potential, and not DFT, 2 runs (67 to 68 atoms): 1 to 2 s each on one shared H100.", "rev-vdW-DF2 relaxation of a slab in our DFT code, 10 runs (67 to 68 atoms): 37 to 77 s each on 16 vCPUs (AMD EPYC, Intel Xeon).", "rev-vdW-DF2 single point on a slab in our DFT code, with a search for lower electronic states, 3 runs (67 to 68 atoms): 63 to 479 s each on 16 vCPUs (AMD EPYC, Intel Xeon).", "a search for a fragment's poses with the learned potential PET-MAD (65 atoms): 47 s on 16 vCPUs (AMD EPYC).", "a search for a fragment's poses among spectators with the learned potential PET-MAD (68 atoms): 134 s on 16 vCPUs (AMD EPYC).", "r²SCAN+rVV10 single point on a slab in our DFT code, with a search for lower electronic states, 2 runs (67 to 68 atoms): 118 to 127 s each on 16 vCPUs (AMD EPYC).", "optB88-vdW single point on a slab in our DFT code, with a search for lower electronic states, 2 runs (67 to 68 atoms): 28 to 45 s each on 16 vCPUs (AMD EPYC).", "RPBE single point on a slab in our DFT code, with a search for lower electronic states, 2 runs (67 to 68 atoms): 25 to 34 s each on 16 vCPUs (AMD EPYC, Intel Xeon).", "rev-vdW-DF2 force constants of an adsorbate by finite differences in our DFT code (68 atoms): 150 s on 16 vCPUs (Intel Xeon)."]}